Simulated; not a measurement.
{"formula": "BaMg3Sn2", "space_group": "C2/m", "property": "optical response and colour of a metal", "method": {"name": "r²SCAN", "program": "dft", "known_error": "In our tests on 21 metals, its reflectance near 633 nm missed the measured one by 4 percentage points in the median, but by 19 to 28 in copper, TiN and AuAl₂, and in an earlier test by 38 in VN."}, "notes": ["The spectrum is that of independent particles, without local fields or spin–orbit coupling. The free electrons' damping isn't calculated, but taken as 0.1 eV. The transitions between bands are smeared by 0.1 eV, and their lifetimes, which would smooth peaks and dips, are left out.", "A reflectance is a flat surface's at normal incidence, and the colour is that of its mirror reflection in daylight. They and ε are means over polarisations. The film is free-standing and has that mean ε, and the sunlight is AM1.5G. The sphere is far smaller than the wavelength, and a value for a range is a mean over photon energy.", "The lowest plasmon is taken as the first energy at which ε₁ rises through zero with an ε₂ under 2, or under 5 if that zero is sharp. The strongest peak of energy loss can lie far higher. Over 8 eV ε₁ often grazes zero, so the plasmon can be many eV wide, and another zero could have counted. Its energy hasn't been tested against measurement."], "values": {"unscreened_plasma_energy_of_free_electrons_eV": 1.97, "least_unscreened_plasma_energy_over_polarisations_eV": 1.61, "polarisation_of_plasmon_and_onset": "in the direction in which the crystal conducts best", "lowest_plasmon_eV": 10.99, "interband_onset_eV": null, "reflectance_percent": {"450 nm": 55, "550 nm": 54, "633 nm": 54, "650 nm": 53}, "permittivity_at_633_nm": {"ε1": 9.2, "ε2": 26}, "interband_ε2": {"0.5 eV": 21, "0.75 eV": 19, "1 eV": 18, "1.25 eV": 17, "1.5 eV": 21, "2 eV": 26, "3 eV": 19, "5 eV": 3.7}, "colour_CIELAB": {"L*": 79, "a*": 1, "b*": -1, "C*": 1}, "sunlight_absorbed_by_an_opaque_piece_percent": 48, "daylight_through_a_10_nm_film_percent": 19, "width_of_hyperbolic_range_eV": 0.0, "absorption_of_a_small_sphere_in_water_um2_per_um3": {"400 to 700 nm": 11, "700 to 1350 nm": 3.7}, "mean_interband_ε2_from_800_to_2500_nm": 19}, "structure": {"cell": {"a": 18.301, "b": 4.721, "c": 8.862, "beta": 115.18}, "sites": [["Ba", "4i", 0.1451, 0, 0.0613], ["Mg", "4i", 0.0449, 0, 0.382], ["Mg", "4i", 0.3179, 0, 0.5521], ["Mg", "4i", 0.4099, 0, 0.3398], ["Sn", "4i", 0.198, 0, 0.6875], ["Sn", "4i", 0.4846, 0, 0.8217]], "relaxed_in": "r²SCAN", "starting_structure": "a calculated one from the Alexandria database"}, "ground_state": {"method": "r²SCAN", "program": "dft", "energy_above_hull_meV_per_atom": 16, "magnetic_order": "none"}, "notes_on_the_results": {"notes": ["The free electrons' plasma energy is 1.97 eV (2.5 along c, 1.6 along b and 1.6 perpendicular to the bc plane). The plasmon is given for light polarised in the direction in which the crystal conducts best. That polarisation's ε₁ first rises through zero at 0.44 eV, but with an ε₂ of 47 that is too damped to count as a plasmon. The lowest zero that is sharp, or has little loss, is the plasmon at 10.99 eV.", "Up to 8 eV, the mean ε₂ of the transitions between bands has a local peak of 26 at 2.0 eV. For light polarised in the direction in which the crystal conducts best, the ε₂ of the transitions between bands is already over 1 at 0.3 eV, the lowest energy that is looked at, so no onset is given. A clear window, in which it stays under 1 just above the plasmon, is looked for only where the plasmon lies under 5 eV.", "At 633 nm, depending on the polarisation, the reflectance runs from 50 to 57%, a contrast of 7 points.", "The absorption of a small sphere of it in water has no strong, clear peak between 0.5 and 5 eV, but rises to 125 μm² per μm³ by 5 eV. The sphere's plasmon needs ε₁ near −3.5 and a small ε₂.", "From 2.17 eV to 2.86 eV, ε₁ is negative for one polarisation and positive for another, and that is the widest of several such stretches. But to count as hyperbolic it has to be larger in size than ε₂ in both, and no such range is 0.05 eV wide. Within that stretch it comes nearest at 2.51 eV, where ε is −3.0 + 21i at 22° from c and 3.2 + 23i at 47° from a."]}, "run_times": {"this_property": ["r²SCAN single point with independent-particle optics (12 atoms, 200 k-points, 104 empty bands): 22 min on 16 vCPUs (AMD EPYC)."]}}